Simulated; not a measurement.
{"formula": "NiHfF6", "space_group": "Fm-3m", "property": "orbital make-up of the electronic states", "method": {"name": "r²SCAN+U (U = 2.4 eV on Ni), with Löwdin's projections of the states", "program": "our DFT code", "known_error": "In our tests on eleven compounds of Cr to Ni, VASP's U, which acts on other orbitals than our DFT code's, gave the d states 1 to 9 points more of the valence edge, in one made the lowest empty state another band's, and moved the d states' centre up by up to 0.4 eV and the anion's p down by up to 0.6 in the five where those were compared, while another choice of orbitals often changes a share by 10 to 60% of itself."}, "notes": ["Our DFT code projects the states on free atoms' orbitals, made orthogonal by Löwdin's method, and our own script averages over energy, so counts and shares are approximate.", "A shell's centre is the mean energy of the middle 80% of its filled states, over all its element's atoms, and its marks are the means around their 10% and 90% points. Its count includes its share of the bonds, so a formally empty shell has one too.", "What a shell has below the lowest energy that is counted, as in the 2s bands of N, O and F, is left out, so its count can be short.", "Energies are from the valence-band top, and states are counted down to −12 eV. A shell may have gaps between its marks, so its centre is a mean and needn't be a level. Weight in a distant band can pull a mark far out, and the centre too.", "The U lowers the filled states of the shell that it acts on and raises the empty ones, so these figures depend on its size.", "The shares of the highest filled and the lowest empty state are means over any states that are degenerate with them. Those within 0.3 eV can differ, since a flatter band nearby can outweigh that state.", "The rest of the states lies in shells that aren't named, such as most elements' outer s, or in no orbital, as between the atoms. Most metals' empty p shells aren't projected on, so their neighbours' counts and shares take in part of that weight.", "These states are calculated without spin–orbit coupling, which would split Hf 5d.", "The remaining notes are on the crystal's structure and ground state.", "In our tests on five chlorides and bromides, the gap in r²SCAN with a U was up to 1.5 eV too narrow. We have tested no fluoride, whose gap may be several eV too narrow.", "r²SCAN+U can choose the wrong magnetic order, or give one to a crystal that really has none."], "values": {"filled_shells": {"Ni 3d": {"electrons_per_atom": 8.1, "centre_eV": -1.28, "lower_mark_eV": -4.4, "upper_mark_eV": 0.0}, "Hf 5d": {"electrons_per_atom": 1.4, "centre_eV": -3.69, "lower_mark_eV": -5.2, "upper_mark_eV": -2.2}, "F 2p": {"electrons_per_atom": 5.6, "centre_eV": -2.81, "lower_mark_eV": -4.7, "upper_mark_eV": -1.4}}, "shares_within_0.3_eV_of_the_valence_band_top_percent": {"Ni 3d": 81, "F 2p": 18, "Hf 5d": 1}, "shares_within_0.3_eV_of_the_conduction_band_bottom_percent": {"Ni 3d": 90, "F 2p": 6, "Hf 5d": 2, "the rest": 3}, "shares_of_the_highest_filled_state_percent": {"Ni 3d": 79, "F 2p": 21}, "shares_of_the_lowest_empty_state_percent": {"Ni 3d": 89, "F 2p": 5, "Hf 5d": 3, "the rest": 3}}, "structure": {"cell": {"a": 7.986}, "sites": [["Ni", "4a", 0, 0, 0], ["Hf", "4b", 0.5, 0.5, 0.5], ["F", "24e", 0.2498, 0, 0]], "relaxed_in": "r²SCAN+U (U = 2.4 eV on Ni)", "starting_structure": "a calculated one from the Open Quantum Materials Database"}, "ground_state": {"method": "r²SCAN+U", "program": "our DFT code", "energy_above_hull_meV_per_atom": 19, "magnetic_order": "antiferromagnetic"}, "run_times": {"this_property": ["Our DFT code, r²SCAN+U single point with density of states (16 atoms, 5×5×5 k-mesh, 12×12×12 k-mesh for the density of states, spin-polarised): 55 s on 16 vCPUs (AMD EPYC)."]}}